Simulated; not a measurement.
{"formula": "Rb2ScInTe4", "space_group": "I-42m", "property": "band gap", "method": {"name": "HSE06, without phonons or spin–orbit coupling, but for the values that name the coupling", "program": "dft", "known_error": "In our tests on 150 semiconductors to which it gave 1 to 4 eV, HSE06 missed the measured gap by 0.3 eV on average, and was up to about 1 eV too narrow in ionic ones."}, "notes": ["The change that spin–orbit coupling makes to the gap is from HSE06 made self-consistent with it.", "In our tests on 16 gaps under 4 eV, HSE06 with the coupling was 0.2 eV narrower than measured on average, and it can be 1 eV narrower in an ionic crystal.", "Coordinates of k are in the reciprocal axes of the conventional cell."], "values": {"band_gap_eV": 2.71, "gap_type": "indirect", "valence_top_at": "zone-boundary point k = (1, 0, 0)", "conduction_bottom_at": "Γ", "least_direct_gap_eV": 2.76, "least_direct_gap_at": "zone-boundary point k = (1, 0, 0)", "band_gap_with_spin_orbit_eV": 2.58, "gap_type_with_spin_orbit": "direct, or nearly so", "least_direct_gap_with_spin_orbit_eV": 2.58}, "structure": {"cell": {"a": 8.881, "c": 7.29}, "sites": [["Rb", "4c", 0, 0.5, 0], ["Sc", "2a", 0, 0, 0], ["In", "2b", 0, 0, 0.5], ["Te", "8i", 0.1713, 0.1713, 0.2497]], "relaxed_in": "r²SCAN+rVV10", "starting_structure": "a calculated one from the Alexandria database"}, "ground_state": {"method": "r²SCAN+rVV10", "program": "dft", "energy_above_hull_meV_per_atom": 64, "band_gap_eV": 2.18, "band_gap_with_spin_orbit_eV": 2.1, "magnetic_order": "none"}, "run_times": {"this_property": ["HSE06 single point with band energies, 2 runs (8 atoms): 23 s (32 k-points, bands at 1 k-point) and 23 s (3×3×3 k-mesh, bands at 2 k-points) on 16 vCPUs (Intel Xeon).", "HSE06+SOC single point with band energies (8 atoms, 3×3×3 k-mesh, bands at 2 k-points): 60 s on 16 vCPUs (AMD EPYC).", "Together these used 28 vCPU-minutes."]}}